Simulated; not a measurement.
{"material": "amorphous Si₀.₉Ba₀.₁O₁.₉ on 4H-SiC", "family": "amorphous insulators on GaN and silicon carbide", "design": {"channel": "4H-SiC", "host": "Si", "guest": "Ba", "share": 0.1, "nitrogen": 0}, "what": "one periodic stack of amorphous Si₀.₉Ba₀.₁O₁.₉ and 4H-SiC(0001), with two interfaces", "formula": "Ba4C120H24O82Si153", "method": "Quenched from the melt with the learned potential PET-MAD, and partly relaxed in r²SCAN with the channel's inner planes held. The barriers use this stack's line-up, HSE06 edges for the channel, and dielectric-dependent PBE0 edges for the vibrating glass. The channel is two mirrored halves, whose backs are capped with hydrogen and face each other across a gap.", "check_against_measurements": {"summary": "Barriers for holes were compared with 18 photoemission values from three groups, mostly of simple oxides on GaN. A change of insulator within one group's values was 0.63 eV off, against 1.03 eV for predicting no change, but among the metal oxides alone it was hardly better than predicting no change. Barriers for electrons failed the same check (1.6 eV off, no better than no change), and oxynitrides, the interface's own dipole and the other properties are unchecked.", "properties": {"barrier for holes": {"bar": "missed, with an error in a change of 0.63 eV, where 0.5 was allowed and predicting no change gives 1.03", "least_change_taken_as_resolved": "0.65 eV"}}, "failed": {"barrier for electrons": "an error in a change of 1.63 eV, against a bar of 0.50 and 1.60 for predicting no change"}}, "known_limit": "Against 12 measured cases on GaN and SiC, ten of this method's conduction edges were within about 0.8 eV, as often high as low. MgO's was about 3 eV too low, and that of an oxide of Al and Ti 1.5 eV too high. So a change in the barrier for electrons between insulators was no better than predicting none.", "caveats": ["By our own rule, a cell is partly crystallised if its cations' strongest Bragg peak is over half a perfect crystal's. Glassy ones have 0.15 to 0.4 of it, and some lie between.", "The hybrid's gaps of these glasses can miss those of real films by about 2 eV either way. Silica's is 9.9 eV against a measured 8.9 (Afanas'ev and Stesmans, 2000), and MgO's barriers on GaN are 2.3 eV for holes and 0.1 for electrons, against a measured 1.2 and 2.8 (Supardan and colleagues, 2019)."], "against_photoemission": "This very pair wasn't compared. In the check's SiO₂ on 4H-SiC, the insulator's conduction edge over the channel's valence edge is 0.13 eV above one group's measured value, and the barrier for holes is 0.88 eV above one group's measured value. This design may miss by another amount.", "quench_ps": 13.8, "partly_crystallised": false, "strongest_bragg_peak_of_the_cations": 0.207, "barriers_ev": {"electrons": 4.488, "holes": 0.653}, "r2scan_gap_at_one_k_point_ev": 0.097, "largest_force_left_ev_angstrom": 0.038, "structure_from_learned_potential": {"lattice_angstrom": [[9.228, 5.328, 0.0], [-9.228, 5.328, 0.0], [0.0, 0.0, 48.558]], "sites_fractional": [["Si", 0.0006, 0.5075, 0.5653], ["Si", 0.162, 0.8365, 0.5647], ["Si", 0.0002, 0.0008, 0.5632], ["Si", 0.1786, 0.344, 0.5671], ["Si", 0.3351, 0.675, 0.5648], ["Si", 0.332, 0.167, 0.5649], ["Si", 0.5012, 0.5036, 0.5631], ["Si", 0.6679, 0.8365, 0.557], ["Si", 0.5023, 0.0069, 0.5634], ["Si", 0.6667, 0.3326, 0.5642], ["Si", 0.8358, 0.6711, 0.563], ["Si", 0.8304, 0.169, 0.5634], ["C", 0.1678, 0.6718, 0.5519], ["C", 0.3322, 0.0004, 0.552], ["C", 0.167, 0.1717, 0.5526], ["C", 0.3361, 0.5079, 0.5515], ["C", 0.5017, 0.8385, 0.5512], ["C", 0.4999, 0.3345, 0.5519], ["C", 0.668, 0.6693, 0.5507], ["C", 0.835, 0.0038, 0.5509], ["C", 0.667, 0.1696, 0.5495], ["C", 0.8319, 0.5016, 0.5517], ["C", 0.0, 0.8361, 0.5496], ["C", 0.0043, 0.3378, 0.5543], ["Si", 0.1665, 0.6674, 0.5128], ["Si", 0.3327, 0.0002, 0.5127], ["Si", 0.1671, 0.1681, 0.513], ["Si", 0.3328, 0.5008, 0.5126], ["Si", 0.4997, 0.834, 0.5116], ["Si", 0.4996, 0.3328, 0.5126], ["Si", 0.6669, 0.6666, 0.5114], ["Si", 0.834, 0.001, 0.5115], ["Si", 0.6665, 0.1676, 0.5117], ["Si", 0.8333, 0.5, 0.5126], ["Si", 0.0007, 0.8337, 0.5117], ["Si", 0.0015, 0.3347, 0.5135], ["C", 0.1667, 0.5, 0.4997], ["C", 0.3333, 0.8333, 0.4997], ["C", 0.1667, 1.0, 0.4997], ["C", 0.3333, 0.3333, 0.4997], ["C", 0.5, 0.6667, 0.4997], ["C", 0.5, 0.1667, 0.4997], ["C", 0.6667, 0.5, 0.4997], ["C", 0.8333, 0.8333, 0.4997], ["C", 0.6667, 1.0, 0.4997], ["C", 0.8333, 0.3333, 0.4997], ["C", 0.0, 0.6667, 0.4997], ["C", 0.0, 0.1667, 0.4997], ["Si", 0.1667, 0.5, 0.4607], ["Si", 0.3333, 0.8333, 0.4607], ["Si", 0.1667, 1.0, 0.4607], ["Si", 0.3333, 0.3333, 0.4607], ["Si", 0.5, 0.6667, 0.4607], ["Si", 0.5, 0.1667, 0.4607], ["Si", 0.6667, 0.5, 0.4607], ["Si", 0.8333, 0.8333, 0.4607], ["Si", 0.6667, 1.0, 0.4607], ["Si", 0.8333, 0.3333, 0.4607], ["Si", 0.0, 0.6667, 0.4607], ["Si", 0.0, 0.1667, 0.4607], ["C", 0.1667, 0.6667, 0.4477], ["C", 0.3333, 0.0, 0.4477], ["C", 0.1667, 0.1667, 0.4477], ["C", 0.3333, 0.5, 0.4477], ["C", 0.5, 0.8333, 0.4477], ["C", 0.5, 0.3333, 0.4477], ["C", 0.6667, 0.6667, 0.4477], ["C", 0.8333, 0.0, 0.4477], ["C", 0.6667, 0.1667, 0.4477], ["C", 0.8333, 0.5, 0.4477], ["C", 0.0, 0.8333, 0.4477], ["C", 0.0, 0.3333, 0.4477], ["Si", 0.1667, 0.6667, 0.4088], ["Si", 0.3333, 0.0, 0.4088], ["Si", 0.1667, 0.1667, 0.4088], ["Si", 0.3333, 0.5, 0.4088], ["Si", 0.5, 0.8333, 0.4088], ["Si", 0.5, 0.3333, 0.4088], ["Si", 0.6667, 0.6667, 0.4088], ["Si", 0.8333, 0.0, 0.4088], ["Si", 0.6667, 0.1667, 0.4088], ["Si", 0.8333, 0.5, 0.4088], ["Si", 0.0, 0.8333, 0.4088], ["Si", 0.0, 0.3333, 0.4088], ["C", 1.0, 0.5, 0.396], ["C", 0.1667, 0.8333, 0.396], ["C", 0.0, 0.0, 0.396], ["C", 0.1667, 0.3333, 0.396], ["C", 0.3333, 0.6667, 0.396], ["C", 0.3333, 0.1667, 0.396], ["C", 0.5, 0.5, 0.396], ["C", 0.6667, 0.8333, 0.396], ["C", 0.5, 1.0, 0.396], ["C", 0.6667, 0.3333, 0.396], ["C", 0.8333, 0.6667, 0.396], ["C", 0.8333, 0.1667, 0.396], ["Si", 1.0, 0.5, 0.357], ["Si", 0.1667, 0.8333, 0.357], ["Si", 0.0, 0.0, 0.357], ["Si", 0.1667, 0.3333, 0.357], ["Si", 0.3333, 0.6667, 0.357], ["Si", 0.3333, 0.1667, 0.357], ["Si", 0.5, 0.5, 0.357], ["Si", 0.6667, 0.8333, 0.357], ["Si", 0.5, 1.0, 0.357], ["Si", 0.6667, 0.3333, 0.357], ["Si", 0.8333, 0.6667, 0.357], ["Si", 0.8333, 0.1667, 0.357], ["C", 0.1667, 0.6667, 0.344], ["C", 0.3333, 0.0, 0.344], ["C", 0.1667, 0.1667, 0.344], ["C", 0.3333, 0.5, 0.344], ["C", 0.5, 0.8333, 0.344], ["C", 0.5, 0.3333, 0.344], ["C", 0.6667, 0.6667, 0.344], ["C", 0.8333, 0.0, 0.344], ["C", 0.6667, 0.1667, 0.344], ["C", 0.8333, 0.5, 0.344], ["C", 0.0, 0.8333, 0.344], ["C", 0.0, 0.3333, 0.344], ["H", 0.1667, 0.6667, 0.3219], ["H", 0.3333, 0.0, 0.3219], ["H", 0.1667, 0.1667, 0.3219], ["H", 0.3333, 0.5, 0.3219], ["H", 0.5, 0.8333, 0.3219], ["H", 0.5, 0.3333, 0.3219], ["H", 0.6667, 0.6667, 0.3219], ["H", 0.8333, 0.0, 0.3219], ["H", 0.6667, 0.1667, 0.3219], ["H", 0.8333, 0.5, 0.3219], ["H", 0.0, 0.8333, 0.3219], ["H", 0.0, 0.3333, 0.3219], ["Si", 0.9994, 0.4987, 0.9993], ["Si", 0.1542, 0.822, 0.9973], ["Si", 0.0012, 0.002, 0.0008], ["Si", 0.165, 0.3317, 0.9994], ["Si", 0.3358, 0.6699, 0.9995], ["Si", 0.3346, 0.171, 0.9995], ["Si", 0.5102, 0.501, 0.0001], ["Si", 0.6641, 0.8349, 0.0019], ["Si", 0.499, 0.9981, 0.9994], ["Si", 0.6657, 0.3296, 0.0002], ["Si", 0.8316, 0.6778, 0.0024], ["Si", 0.8357, 0.165, 0.9998], ["C", 0.1665, 0.6649, 0.0121], ["C", 0.3281, 0.9968, 0.0097], ["C", 0.1686, 0.1686, 0.0132], ["C", 0.3371, 0.4999, 0.01], ["C", 0.4978, 0.8343, 0.0143], ["C", 0.5018, 0.3333, 0.0136], ["C", 0.6624, 0.6676, 0.0147], ["C", 0.8334, 0.9991, 0.0136], ["C", 0.6677, 0.1646, 0.0122], ["C", 0.8323, 0.5035, 0.0114], ["C", 0.0022, 0.8366, 0.0136], ["C", 0.9998, 0.3339, 0.0129], ["Si", 0.1669, 0.6668, 0.0514], ["Si", 0.3317, 0.9988, 0.0508], ["Si", 0.1672, 0.1671, 0.0519], ["Si", 0.3341, 0.4999, 0.0511], ["Si", 0.4993, 0.8337, 0.0524], ["Si", 0.5002, 0.3335, 0.0522], ["Si", 0.6652, 0.6663, 0.0529], ["Si", 0.8334, 0.0, 0.0522], ["Si", 0.6669, 0.166, 0.0516], ["Si", 0.8332, 0.5004, 0.0514], ["Si", 0.0012, 0.8343, 0.0522], ["Si", 0.9999, 0.3335, 0.0518], ["C", 0.1667, 0.5, 0.0647], ["C", 0.3333, 0.8333, 0.0647], ["C", 0.1667, 1.0, 0.0647], ["C", 0.3333, 0.3333, 0.0647], ["C", 0.5, 0.6667, 0.0647], ["C", 0.5, 0.1667, 0.0647], ["C", 0.6667, 0.5, 0.0647], ["C", 0.8333, 0.8333, 0.0647], ["C", 0.6667, 1.0, 0.0647], ["C", 0.8333, 0.3333, 0.0647], ["C", 0.0, 0.6667, 0.0647], ["C", 0.0, 0.1667, 0.0647], ["Si", 0.1667, 0.5, 0.1037], ["Si", 0.3333, 0.8333, 0.1037], ["Si", 0.1667, 1.0, 0.1037], ["Si", 0.3333, 0.3333, 0.1037], ["Si", 0.5, 0.6667, 0.1037], ["Si", 0.5, 0.1667, 0.1037], ["Si", 0.6667, 0.5, 0.1037], ["Si", 0.8333, 0.8333, 0.1037], ["Si", 0.6667, 1.0, 0.1037], ["Si", 0.8333, 0.3333, 0.1037], ["Si", 0.0, 0.6667, 0.1037], ["Si", 0.0, 0.1667, 0.1037], ["C", 0.1667, 0.6667, 0.1167], ["C", 0.3333, 0.0, 0.1167], ["C", 0.1667, 0.1667, 0.1167], ["C", 0.3333, 0.5, 0.1167], ["C", 0.5, 0.8333, 0.1167], ["C", 0.5, 0.3333, 0.1167], ["C", 0.6667, 0.6667, 0.1167], ["C", 0.8333, 0.0, 0.1167], ["C", 0.6667, 0.1667, 0.1167], ["C", 0.8333, 0.5, 0.1167], ["C", 0.0, 0.8333, 0.1167], ["C", 0.0, 0.3333, 0.1167], ["Si", 0.1667, 0.6667, 0.1556], ["Si", 0.3333, 0.0, 0.1556], ["Si", 0.1667, 0.1667, 0.1556], ["Si", 0.3333, 0.5, 0.1556], ["Si", 0.5, 0.8333, 0.1556], ["Si", 0.5, 0.3333, 0.1556], ["Si", 0.6667, 0.6667, 0.1556], ["Si", 0.8333, 0.0, 0.1556], ["Si", 0.6667, 0.1667, 0.1556], ["Si", 0.8333, 0.5, 0.1556], ["Si", 0.0, 0.8333, 0.1556], ["Si", 0.0, 0.3333, 0.1556], ["C", 1.0, 0.5, 0.1684], ["C", 0.1667, 0.8333, 0.1684], ["C", 0.0, 0.0, 0.1684], ["C", 0.1667, 0.3333, 0.1684], ["C", 0.3333, 0.6667, 0.1684], ["C", 0.3333, 0.1667, 0.1684], ["C", 0.5, 0.5, 0.1684], ["C", 0.6667, 0.8333, 0.1684], ["C", 0.5, 1.0, 0.1684], ["C", 0.6667, 0.3333, 0.1684], ["C", 0.8333, 0.6667, 0.1684], ["C", 0.8333, 0.1667, 0.1684], ["Si", 1.0, 0.5, 0.2074], ["Si", 0.1667, 0.8333, 0.2074], ["Si", 0.0, 0.0, 0.2074], ["Si", 0.1667, 0.3333, 0.2074], ["Si", 0.3333, 0.6667, 0.2074], ["Si", 0.3333, 0.1667, 0.2074], ["Si", 0.5, 0.5, 0.2074], ["Si", 0.6667, 0.8333, 0.2074], ["Si", 0.5, 1.0, 0.2074], ["Si", 0.6667, 0.3333, 0.2074], ["Si", 0.8333, 0.6667, 0.2074], ["Si", 0.8333, 0.1667, 0.2074], ["C", 0.1667, 0.6667, 0.2204], ["C", 0.3333, 0.0, 0.2204], ["C", 0.1667, 0.1667, 0.2204], ["C", 0.3333, 0.5, 0.2204], ["C", 0.5, 0.8333, 0.2204], ["C", 0.5, 0.3333, 0.2204], ["C", 0.6667, 0.6667, 0.2204], ["C", 0.8333, 0.0, 0.2204], ["C", 0.6667, 0.1667, 0.2204], ["C", 0.8333, 0.5, 0.2204], ["C", 0.0, 0.8333, 0.2204], ["C", 0.0, 0.3333, 0.2204], ["H", 0.1667, 0.6667, 0.2424], ["H", 0.3333, 0.0, 0.2424], ["H", 0.1667, 0.1667, 0.2424], ["H", 0.3333, 0.5, 0.2424], ["H", 0.5, 0.8333, 0.2424], ["H", 0.5, 0.3333, 0.2424], ["H", 0.6667, 0.6667, 0.2424], ["H", 0.8333, 0.0, 0.2424], ["H", 0.6667, 0.1667, 0.2424], ["H", 0.8333, 0.5, 0.2424], ["H", 0.0, 0.8333, 0.2424], ["H", 0.0, 0.3333, 0.2424], ["O", 0.352, 0.7086, 0.5976], ["Si", 0.4908, 0.2155, 0.7713], ["O", 0.443, 0.0834, 0.7477], ["O", 0.2089, 0.2934, 0.8836], ["O", 0.9847, 0.0008, 0.6865], ["O", 0.3047, 0.3754, 0.8], ["O", 0.9511, 0.7356, 0.6957], ["O", 0.9404, 0.5865, 0.6503], ["O", 0.3975, 0.3395, 0.6381], ["O", 0.5473, 0.4711, 0.8284], ["O", 0.9711, 0.1763, 0.7217], ["O", 0.6718, 0.6871, 0.9219], ["O", 0.6444, 0.2839, 0.785], ["Si", 0.5113, 0.3169, 0.9507], ["O", 0.9674, 0.8165, 0.8002], ["Si", 0.0568, 0.2567, 0.8949], ["O", 0.1331, 0.4792, 0.7093], ["O", 0.5172, 0.0216, 0.5969], ["Si", 0.2909, 0.5653, 0.7272], ["O", 0.1799, 0.6009, 0.6397], ["O", 0.3438, 0.151, 0.7914], ["Si", 0.5061, 0.8367, 0.9541], ["O", 0.9001, 0.9473, 0.8414], ["O", 0.667, 0.3058, 0.5977], ["Si", 0.0416, 0.1187, 0.6624], ["Si", 0.0131, 0.8062, 0.7265], ["Si", 0.3812, 0.4538, 0.6192], ["O", 0.5039, 0.1012, 0.841], ["O", 0.8437, 0.692, 0.5962], ["O", 0.483, 0.6453, 0.8834], ["O", 0.1206, 0.2804, 0.6757], ["Si", 0.8212, 0.0094, 0.8606], ["Si", 0.37, 0.6626, 0.8629], ["O", 0.4182, 0.0065, 0.6933], ["Ba", 0.2117, 0.7867, 0.7789], ["O", 0.9434, 0.3499, 0.6333], ["O", 0.8943, 0.0987, 0.6478], ["Si", 0.0075, 0.745, 0.6653], ["O", 0.4428, 0.8334, 0.8563], ["Si", 0.9815, 0.8351, 0.6102], ["O", 0.3581, 0.2059, 0.966], ["Si", 0.2269, 0.2103, 0.7884], ["O", 0.8577, 0.1614, 0.9663], ["Si", 0.0572, 0.5367, 0.8899], ["O", 0.2057, 0.2162, 0.7553], ["O", 0.1508, 0.1036, 0.6414], ["Si", 0.5363, 0.973, 0.8369], ["Si", 0.7228, 0.6232, 0.946], ["O", 0.8809, 0.2846, 0.6848], ["Si", 0.9004, 0.0021, 0.7149], ["O", 0.1915, 0.9101, 0.7251], ["Si", 0.0023, 0.1619, 0.9538], ["O", 0.5301, 0.8357, 0.9217], ["O", 0.0056, 0.0225, 0.9674], ["Si", 0.3458, 0.6961, 0.6316], ["O", 0.7778, 0.9107, 0.7936], ["O", 0.0387, 0.3913, 0.905], ["O", 0.7097, 0.039, 0.8428], ["O", 0.4316, 0.7092, 0.7127], ["Ba", 0.7526, 0.3363, 0.8344], ["O", 0.9997, 0.5015, 0.9656], ["O", 0.0703, 0.1034, 0.8016], ["O", 0.1313, 0.8409, 0.5982], ["Si", 0.3541, 0.9413, 0.6634], ["Si", 0.3427, 0.3061, 0.7349], ["O", 0.2264, 0.3745, 0.6003], ["Si", 0.3493, 0.0495, 0.7194], ["O", 0.1819, 0.8337, 0.6648], ["O", 0.9578, 0.8262, 0.6425], ["O", 0.796, 0.1467, 0.5961], ["O", 0.5219, 0.3345, 0.9192], ["O", 0.5104, 0.5153, 0.5961], ["Si", 0.0325, 0.3133, 0.7002], ["O", 0.9321, 0.5038, 0.8689], ["O", 0.3583, 0.694, 0.9657], ["Si", 0.8472, 0.2186, 0.6542], ["O", 0.9299, 0.1681, 0.8721], ["Si", 0.4393, 0.517, 0.8152], ["O", 0.7259, 0.9233, 0.7109], ["O", 0.4879, 0.3464, 0.7529], ["O", 0.3244, 0.1602, 0.5979], ["O", 0.5746, 0.8571, 0.7565], ["Si", 0.3152, 0.1679, 0.6315], ["Ba", 0.4196, 0.2901, 0.8704], ["O", 0.642, 0.3084, 0.9669], ["O", 0.1042, 0.7785, 0.9645], ["O", 0.3392, 0.4413, 0.7226], ["Si", 0.0144, 0.5197, 0.6309], ["O", 0.9484, 0.9123, 0.735], ["Si", 0.6037, 0.8348, 0.7882], ["O", 0.9825, 0.9763, 0.5964], ["O", 0.837, 0.5741, 0.9366], ["O", 0.6433, 0.6688, 0.7346], ["O", 0.3864, 0.0795, 0.6438], ["O", 0.0845, 0.6472, 0.9164], ["Si", 0.0082, 0.6289, 0.9454], ["O", 0.419, 0.849, 0.6475], ["O", 0.1438, 0.3096, 0.966], ["O", 0.3363, 0.1916, 0.7112], ["Si", 0.9321, 0.9385, 0.8085], ["O", 0.256, 0.6057, 0.7562], ["O", 0.8177, 0.726, 0.971], ["Si", 0.6078, 0.7675, 0.9026], ["O", 0.5316, 0.6603, 0.7949], ["O", 0.3536, 0.5695, 0.8358], ["Ba", 0.7389, 0.593, 0.7729], ["O", 0.982, 0.6854, 0.7482], ["O", 0.2159, 0.6149, 0.8754], ["Si", 0.6619, 0.1594, 0.6103], ["O", 0.561, 0.497, 0.9643], ["O", 0.0026, 0.5372, 0.5977], ["O", 0.0033, 0.1461, 0.9216], ["O", 0.7363, 0.8929, 0.8851], ["O", 0.5185, 0.9035, 0.8054], ["O", 0.4132, 0.5923, 0.6374], ["Si", 0.5937, 0.7818, 0.7282], ["O", 0.6808, 0.1569, 0.643], ["O", 0.6434, 0.8325, 0.9684], ["O", 0.5022, 0.9791, 0.9655]]}, "structure_after_r2scan": {"lattice_angstrom": [[9.228, 5.328, 0.0], [-9.228, 5.328, 0.0], [0.0, 0.0, 48.558]], "sites_fractional": [["Si", 0.0001, 0.5046, 0.5655], ["Si", 0.1609, 0.8343, 0.5651], ["Si", 0.9987, 0.9985, 0.5637], ["Si", 0.178, 0.3418, 0.5672], ["Si", 0.3349, 0.6731, 0.565], ["Si", 0.3315, 0.1648, 0.5655], ["Si", 0.5008, 0.5014, 0.5635], ["Si", 0.6674, 0.835, 0.558], ["Si", 0.5018, 0.0047, 0.5639], ["Si", 0.6665, 0.3309, 0.5646], ["Si", 0.8346, 0.6686, 0.5631], ["Si", 0.8305, 0.1675, 0.5637], ["C", 0.167, 0.6698, 0.5522], ["C", 0.3316, 0.9989, 0.5523], ["C", 0.1666, 0.1694, 0.5529], ["C", 0.336, 0.5063, 0.5515], ["C", 0.5006, 0.8369, 0.5512], ["C", 0.4994, 0.3325, 0.5521], ["C", 0.6671, 0.6671, 0.5508], ["C", 0.835, 0.0031, 0.5509], ["C", 0.6667, 0.1681, 0.5497], ["C", 0.8318, 0.4997, 0.5518], ["C", 0.9993, 0.8346, 0.5497], ["C", 0.0041, 0.3361, 0.5541], ["Si", 0.1664, 0.6671, 0.5131], ["Si", 0.3327, 0.9997, 0.513], ["Si", 0.1669, 0.1675, 0.5133], ["Si", 0.3328, 0.5006, 0.5128], ["Si", 0.4998, 0.8339, 0.5118], ["Si", 0.4995, 0.3323, 0.5129], ["Si", 0.6667, 0.6665, 0.5116], ["Si", 0.8337, 0.0006, 0.5117], ["Si", 0.6664, 0.1673, 0.5119], ["Si", 0.8331, 0.4996, 0.5128], ["Si", 0.0006, 0.8335, 0.5119], ["Si", 0.0014, 0.3342, 0.5136], ["C", 0.1667, 0.5, 0.4997], ["C", 0.3333, 0.8333, 0.4997], ["C", 0.1667, 1.0, 0.4997], ["C", 0.3333, 0.3333, 0.4997], ["C", 0.5, 0.6667, 0.4997], ["C", 0.5, 0.1667, 0.4997], ["C", 0.6667, 0.5, 0.4997], ["C", 0.8333, 0.8333, 0.4997], ["C", 0.6667, 1.0, 0.4997], ["C", 0.8333, 0.3333, 0.4997], ["C", 0.0, 0.6667, 0.4997], ["C", 0.0, 0.1667, 0.4997], ["Si", 0.1667, 0.5, 0.4607], ["Si", 0.3333, 0.8333, 0.4607], ["Si", 0.1667, 1.0, 0.4607], ["Si", 0.3333, 0.3333, 0.4607], ["Si", 0.5, 0.6667, 0.4607], ["Si", 0.5, 0.1667, 0.4607], ["Si", 0.6667, 0.5, 0.4607], ["Si", 0.8333, 0.8333, 0.4607], ["Si", 0.6667, 1.0, 0.4607], ["Si", 0.8333, 0.3333, 0.4607], ["Si", 0.0, 0.6667, 0.4607], ["Si", 0.0, 0.1667, 0.4607], ["C", 0.1667, 0.6667, 0.4477], ["C", 0.3333, 0.0, 0.4477], ["C", 0.1667, 0.1667, 0.4477], ["C", 0.3333, 0.5, 0.4477], ["C", 0.5, 0.8333, 0.4477], ["C", 0.5, 0.3333, 0.4477], ["C", 0.6667, 0.6667, 0.4477], ["C", 0.8333, 0.0, 0.4477], ["C", 0.6667, 0.1667, 0.4477], ["C", 0.8333, 0.5, 0.4477], ["C", 0.0, 0.8333, 0.4477], ["C", 0.0, 0.3333, 0.4477], ["Si", 0.1667, 0.6667, 0.4088], ["Si", 0.3333, 0.0, 0.4088], ["Si", 0.1667, 0.1667, 0.4088], ["Si", 0.3333, 0.5, 0.4088], ["Si", 0.5, 0.8333, 0.4088], ["Si", 0.5, 0.3333, 0.4088], ["Si", 0.6667, 0.6667, 0.4088], ["Si", 0.8333, 0.0, 0.4088], ["Si", 0.6667, 0.1667, 0.4088], ["Si", 0.8333, 0.5, 0.4088], ["Si", 0.0, 0.8333, 0.4088], ["Si", 0.0, 0.3333, 0.4088], ["C", 1.0, 0.5, 0.396], ["C", 0.1667, 0.8333, 0.396], ["C", 0.0, 0.0, 0.396], ["C", 0.1667, 0.3333, 0.396], ["C", 0.3333, 0.6667, 0.396], ["C", 0.3333, 0.1667, 0.396], ["C", 0.5, 0.5, 0.396], ["C", 0.6667, 0.8333, 0.396], ["C", 0.5, 1.0, 0.396], ["C", 0.6667, 0.3333, 0.396], ["C", 0.8333, 0.6667, 0.396], ["C", 0.8333, 0.1667, 0.396], ["Si", 1.0, 0.5, 0.357], ["Si", 0.1667, 0.8333, 0.357], ["Si", 0.0, 0.0, 0.357], ["Si", 0.1667, 0.3333, 0.357], ["Si", 0.3333, 0.6667, 0.357], ["Si", 0.3333, 0.1667, 0.357], ["Si", 0.5, 0.5, 0.357], ["Si", 0.6667, 0.8333, 0.357], ["Si", 0.5, 1.0, 0.357], ["Si", 0.6667, 0.3333, 0.357], ["Si", 0.8333, 0.6667, 0.357], ["Si", 0.8333, 0.1667, 0.357], ["C", 0.1667, 0.6667, 0.344], ["C", 0.3333, 0.0, 0.344], ["C", 0.1667, 0.1667, 0.344], ["C", 0.3333, 0.5, 0.344], ["C", 0.5, 0.8333, 0.344], ["C", 0.5, 0.3333, 0.344], ["C", 0.6667, 0.6667, 0.344], ["C", 0.8333, 0.0, 0.344], ["C", 0.6667, 0.1667, 0.344], ["C", 0.8333, 0.5, 0.344], ["C", 0.0, 0.8333, 0.344], ["C", 0.0, 0.3333, 0.344], ["H", 0.1667, 0.6667, 0.3219], ["H", 0.3333, 0.0, 0.3219], ["H", 0.1667, 0.1667, 0.3219], ["H", 0.3333, 0.5, 0.3219], ["H", 0.5, 0.8333, 0.3219], ["H", 0.5, 0.3333, 0.3219], ["H", 0.6667, 0.6667, 0.3219], ["H", 0.8333, 0.0, 0.3219], ["H", 0.6667, 0.1667, 0.3219], ["H", 0.8333, 0.5, 0.3219], ["H", 0.0, 0.8333, 0.3219], ["H", 0.0, 0.3333, 0.3219], ["Si", 0.9986, 0.4952, 0.9998], ["Si", 0.1534, 0.818, 0.9971], ["Si", 0.0006, 0.9989, 0.0011], ["Si", 0.1642, 0.3285, 0.9994], ["Si", 0.3351, 0.6668, 0.9997], ["Si", 0.3338, 0.168, 0.9997], ["Si", 0.5095, 0.4978, 0.0002], ["Si", 0.6638, 0.8319, 0.002], ["Si", 0.4987, 0.9952, 0.9994], ["Si", 0.6648, 0.3265, 0.0004], ["Si", 0.8313, 0.6743, 0.0023], ["Si", 0.8358, 0.1623, 0.9997], ["C", 0.166, 0.6621, 0.0124], ["C", 0.3276, 0.994, 0.0097], ["C", 0.1684, 0.1661, 0.0135], ["C", 0.3363, 0.4971, 0.0102], ["C", 0.4974, 0.8318, 0.0145], ["C", 0.5011, 0.3306, 0.0139], ["C", 0.6624, 0.6648, 0.0147], ["C", 0.8327, 0.9964, 0.0138], ["C", 0.6676, 0.1621, 0.0123], ["C", 0.8315, 0.5004, 0.0117], ["C", 0.0019, 0.8337, 0.0136], ["C", 0.9995, 0.3313, 0.0131], ["Si", 0.1669, 0.6664, 0.0513], ["Si", 0.3313, 0.998, 0.0506], ["Si", 0.1672, 0.1667, 0.0518], ["Si", 0.334, 0.4993, 0.051], ["Si", 0.4993, 0.8333, 0.0523], ["Si", 0.5, 0.3331, 0.0522], ["Si", 0.6651, 0.6659, 0.0527], ["Si", 0.833, 0.9995, 0.0521], ["Si", 0.667, 0.1654, 0.0515], ["Si", 0.8328, 0.4999, 0.0514], ["Si", 0.0012, 0.8339, 0.052], ["Si", 0.9999, 0.3329, 0.0517], ["C", 0.1667, 0.5, 0.0647], ["C", 0.3333, 0.8333, 0.0647], ["C", 0.1667, 1.0, 0.0647], ["C", 0.3333, 0.3333, 0.0647], ["C", 0.5, 0.6667, 0.0647], ["C", 0.5, 0.1667, 0.0647], ["C", 0.6667, 0.5, 0.0647], ["C", 0.8333, 0.8333, 0.0647], ["C", 0.6667, 1.0, 0.0647], ["C", 0.8333, 0.3333, 0.0647], ["C", 0.0, 0.6667, 0.0647], ["C", 0.0, 0.1667, 0.0647], ["Si", 0.1667, 0.5, 0.1037], ["Si", 0.3333, 0.8333, 0.1037], ["Si", 0.1667, 1.0, 0.1037], ["Si", 0.3333, 0.3333, 0.1037], ["Si", 0.5, 0.6667, 0.1037], ["Si", 0.5, 0.1667, 0.1037], ["Si", 0.6667, 0.5, 0.1037], ["Si", 0.8333, 0.8333, 0.1037], ["Si", 0.6667, 1.0, 0.1037], ["Si", 0.8333, 0.3333, 0.1037], ["Si", 0.0, 0.6667, 0.1037], ["Si", 0.0, 0.1667, 0.1037], ["C", 0.1667, 0.6667, 0.1167], ["C", 0.3333, 0.0, 0.1167], ["C", 0.1667, 0.1667, 0.1167], ["C", 0.3333, 0.5, 0.1167], ["C", 0.5, 0.8333, 0.1167], ["C", 0.5, 0.3333, 0.1167], ["C", 0.6667, 0.6667, 0.1167], ["C", 0.8333, 0.0, 0.1167], ["C", 0.6667, 0.1667, 0.1167], ["C", 0.8333, 0.5, 0.1167], ["C", 0.0, 0.8333, 0.1167], ["C", 0.0, 0.3333, 0.1167], ["Si", 0.1667, 0.6667, 0.1556], ["Si", 0.3333, 0.0, 0.1556], ["Si", 0.1667, 0.1667, 0.1556], ["Si", 0.3333, 0.5, 0.1556], ["Si", 0.5, 0.8333, 0.1556], ["Si", 0.5, 0.3333, 0.1556], ["Si", 0.6667, 0.6667, 0.1556], ["Si", 0.8333, 0.0, 0.1556], ["Si", 0.6667, 0.1667, 0.1556], ["Si", 0.8333, 0.5, 0.1556], ["Si", 0.0, 0.8333, 0.1556], ["Si", 0.0, 0.3333, 0.1556], ["C", 1.0, 0.5, 0.1684], ["C", 0.1667, 0.8333, 0.1684], ["C", 0.0, 0.0, 0.1684], ["C", 0.1667, 0.3333, 0.1684], ["C", 0.3333, 0.6667, 0.1684], ["C", 0.3333, 0.1667, 0.1684], ["C", 0.5, 0.5, 0.1684], ["C", 0.6667, 0.8333, 0.1684], ["C", 0.5, 1.0, 0.1684], ["C", 0.6667, 0.3333, 0.1684], ["C", 0.8333, 0.6667, 0.1684], ["C", 0.8333, 0.1667, 0.1684], ["Si", 1.0, 0.5, 0.2074], ["Si", 0.1667, 0.8333, 0.2074], ["Si", 0.0, 0.0, 0.2074], ["Si", 0.1667, 0.3333, 0.2074], ["Si", 0.3333, 0.6667, 0.2074], ["Si", 0.3333, 0.1667, 0.2074], ["Si", 0.5, 0.5, 0.2074], ["Si", 0.6667, 0.8333, 0.2074], ["Si", 0.5, 1.0, 0.2074], ["Si", 0.6667, 0.3333, 0.2074], ["Si", 0.8333, 0.6667, 0.2074], ["Si", 0.8333, 0.1667, 0.2074], ["C", 0.1667, 0.6667, 0.2204], ["C", 0.3333, 0.0, 0.2204], ["C", 0.1667, 0.1667, 0.2204], ["C", 0.3333, 0.5, 0.2204], ["C", 0.5, 0.8333, 0.2204], ["C", 0.5, 0.3333, 0.2204], ["C", 0.6667, 0.6667, 0.2204], ["C", 0.8333, 0.0, 0.2204], ["C", 0.6667, 0.1667, 0.2204], ["C", 0.8333, 0.5, 0.2204], ["C", 0.0, 0.8333, 0.2204], ["C", 0.0, 0.3333, 0.2204], ["H", 0.1667, 0.6667, 0.2424], ["H", 0.3333, 0.0, 0.2424], ["H", 0.1667, 0.1667, 0.2424], ["H", 0.3333, 0.5, 0.2424], ["H", 0.5, 0.8333, 0.2424], ["H", 0.5, 0.3333, 0.2424], ["H", 0.6667, 0.6667, 0.2424], ["H", 0.8333, 0.0, 0.2424], ["H", 0.6667, 0.1667, 0.2424], ["H", 0.8333, 0.5, 0.2424], ["H", 0.0, 0.8333, 0.2424], ["H", 0.0, 0.3333, 0.2424], ["O", 0.3523, 0.7049, 0.5978], ["Si", 0.4818, 0.1854, 0.7732], ["O", 0.4343, 0.0552, 0.7492], ["O", 0.2086, 0.2529, 0.8823], ["O", 0.9798, 0.9827, 0.6866], ["O", 0.2847, 0.3362, 0.8032], ["O", 0.9465, 0.7174, 0.696], ["O", 0.9378, 0.5776, 0.6501], ["O", 0.3918, 0.3322, 0.6386], ["O", 0.5356, 0.4393, 0.8292], ["O", 0.9603, 0.1516, 0.7227], ["O", 0.6683, 0.6778, 0.9227], ["O", 0.6356, 0.2538, 0.7868], ["Si", 0.5091, 0.3114, 0.9507], ["O", 0.9658, 0.776, 0.8037], ["Si", 0.0632, 0.2339, 0.8937], ["O", 0.1252, 0.4556, 0.7123], ["O", 0.5184, 0.0195, 0.5974], ["Si", 0.2841, 0.5409, 0.7298], ["O", 0.1791, 0.595, 0.6398], ["O", 0.3336, 0.1169, 0.7932], ["Si", 0.5046, 0.831, 0.9541], ["O", 0.9017, 0.9139, 0.844], ["O", 0.6674, 0.3036, 0.5981], ["Si", 0.0355, 0.1041, 0.6632], ["Si", 0.0056, 0.7821, 0.7272], ["Si", 0.3791, 0.4476, 0.6194], ["O", 0.5155, 0.0784, 0.8407], ["O", 0.8414, 0.6864, 0.5963], ["O", 0.47, 0.6228, 0.8858], ["O", 0.1143, 0.2629, 0.6775], ["Si", 0.823, 0.9839, 0.861], ["Si", 0.3657, 0.642, 0.8634], ["O", 0.4123, 0.9869, 0.6942], ["Ba", 0.202, 0.7694, 0.7805], ["O", 0.9465, 0.3425, 0.6351], ["O", 0.8891, 0.0868, 0.6487], ["Si", 0.0025, 0.7351, 0.6653], ["O", 0.4507, 0.8144, 0.8575], ["Si", 0.9777, 0.829, 0.6105], ["O", 0.3568, 0.202, 0.9664], ["Si", 0.2147, 0.1742, 0.7904], ["O", 0.8588, 0.157, 0.9664], ["Si", 0.0568, 0.5156, 0.8898], ["O", 0.1944, 0.1837, 0.7574], ["O", 0.1461, 0.0935, 0.6417], ["Si", 0.5412, 0.9463, 0.8364], ["Si", 0.7229, 0.6155, 0.9461], ["O", 0.8751, 0.2682, 0.6863], ["Si", 0.8943, 0.9785, 0.7153], ["O", 0.1848, 0.884, 0.7263], ["Si", 0.0023, 0.156, 0.9536], ["O", 0.5267, 0.8264, 0.9219], ["O", 0.0056, 0.0181, 0.9679], ["Si", 0.3445, 0.6902, 0.6316], ["O", 0.7674, 0.8572, 0.7967], ["O", 0.0606, 0.3779, 0.9035], ["O", 0.7157, 0.01, 0.8411], ["O", 0.4268, 0.6803, 0.7147], ["Ba", 0.7814, 0.296, 0.8332], ["O", 0.9971, 0.493, 0.9663], ["O", 0.0578, 0.0615, 0.8028], ["O", 0.1281, 0.8358, 0.5985], ["Si", 0.3497, 0.9325, 0.6637], ["Si", 0.3318, 0.277, 0.7372], ["O", 0.2249, 0.3703, 0.6004], ["Si", 0.3417, 0.0247, 0.7208], ["O", 0.1771, 0.8274, 0.6645], ["O", 0.9516, 0.8164, 0.6427], ["O", 0.798, 0.1467, 0.5964], ["O", 0.5211, 0.3293, 0.9194], ["O", 0.5087, 0.509, 0.5966], ["Si", 0.0242, 0.2922, 0.7021], ["O", 0.9219, 0.4705, 0.8707], ["O", 0.3569, 0.6901, 0.9661], ["Si", 0.8451, 0.2093, 0.6552], ["O", 0.9282, 0.1461, 0.8719], ["Si", 0.4256, 0.482, 0.8163], ["O", 0.72, 0.8935, 0.7111], ["O", 0.4755, 0.3167, 0.7557], ["O", 0.3228, 0.1537, 0.5985], ["O", 0.582, 0.8289, 0.7575], ["Si", 0.3113, 0.1604, 0.632], ["Ba", 0.4258, 0.2515, 0.8691], ["O", 0.6389, 0.3025, 0.9672], ["O", 0.1026, 0.7689, 0.9645], ["O", 0.3289, 0.4142, 0.7262], ["Si", 0.0131, 0.5109, 0.6313], ["O", 0.9446, 0.8915, 0.7356], ["Si", 0.5966, 0.794, 0.7891], ["O", 0.9778, 0.9701, 0.5968], ["O", 0.8374, 0.5668, 0.9369], ["O", 0.642, 0.6382, 0.7345], ["O", 0.3843, 0.0748, 0.6452], ["O", 0.0824, 0.624, 0.9167], ["Si", 0.0077, 0.6181, 0.9453], ["O", 0.4166, 0.8429, 0.6476], ["O", 0.1422, 0.3041, 0.9661], ["O", 0.3274, 0.1664, 0.7131], ["Si", 0.926, 0.8962, 0.811], ["O", 0.2525, 0.5862, 0.7586], ["O", 0.8173, 0.72, 0.9709], ["Si", 0.5994, 0.7515, 0.903], ["O", 0.5137, 0.6181, 0.7942], ["O", 0.3493, 0.5449, 0.837], ["Ba", 0.7311, 0.5569, 0.775], ["O", 0.9721, 0.6609, 0.7489], ["O", 0.2099, 0.6067, 0.8735], ["Si", 0.6631, 0.1573, 0.6106], ["O", 0.5606, 0.4914, 0.9648], ["O", 0.9998, 0.5259, 0.5982], ["O", 0.0034, 0.1325, 0.9218], ["O", 0.73, 0.8745, 0.8857], ["O", 0.5154, 0.8678, 0.8059], ["O", 0.4117, 0.5866, 0.6376], ["Si", 0.5914, 0.7519, 0.7287], ["O", 0.6809, 0.1533, 0.6433], ["O", 0.6416, 0.8276, 0.9687], ["O", 0.5018, 0.9739, 0.9657]]}, "definitions": "The barrier for holes is the channel's valence edge less the insulator's, and that for electrons is the insulator's conduction edge less the channel's. By our own rule, the glass's valence edge passes over one filled level for every 20 anions, which in oxides usually puts it 0.2 to 0.7 eV under the highest, and with nitrogen can put it further. Its conduction edge passes over up to as many empty levels that are spread over fewer than ten atoms.", "run_times": ["r²SCAN and HSE06 on the channel's crystal (8 atoms): 8 s on 16 vCPUs (Intel Xeon).", "melt, quench and vibrations of the glass with PET-MAD, 6 runs (113 atoms): 2,093 to 2,197 s each on 4 vCPUs (AMD EPYC).", "r²SCAN relaxation of the glass in the DFT code, 6 runs (113 atoms): 228 to 357 s each on 16 vCPUs (AMD EPYC, Intel Xeon).", "levels of the glass in the DFT code, once with HSE06 and twice with dielectric-dependent PBE0, 6 runs (113 atoms): 229 to 503 s each on 16 vCPUs (AMD EPYC, Intel Xeon).", "melt and quench of the insulator on the channel with PET-MAD, 10 runs (287 atoms): 700 to 5,873 s each on 16 vCPUs (AMD EPYC, Intel Xeon).", "r²SCAN relaxation of the stack in the DFT code, 10 runs (383 atoms): 205 to 491 s each on 16 vCPUs (Intel Xeon)."]}